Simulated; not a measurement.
{"formula": "PaVI6", "space_group": "P-31m", "property": "magnetic ordering temperature, exchange couplings and magnons", "method": {"name": "r²SCAN+U+rVV10 (U = 1 eV on V) fit to collinear orders' energies, with a classical Monte Carlo", "program": "The DFT code and UppASD 6.0.2", "known_error": "On oxides and fluorides with a U it was mostly too low, and came within a quarter of the measured ordering temperature for 7 of 9 in our first test but only 1 of 11 in a second, where it gave 0.1 to 2 times the measured one, and it was far too high for a ferromagnetic iodide."}, "notes": ["These values belong to the calculated collinear order, which may well not be the real one, and another order would have others.", "The couplings are from the energies of collinear orders, with the relaxed crystal held. 13 runs were made, in cells of up to 32 atoms. The k-meshes have 8 to 32 points.", "The Curie–Weiss temperature is much rougher than an ordering temperature, and can have the wrong sign where couplings compete.", "With a U the couplings and magnons may still be too strong. Classical spins order too low, which can hide that in the temperature.", "The remaining notes are on the crystal's structure and ground state.", "Few compounds of Pa have been made, so a missing competing phase is likelier than usual.", "A partly filled 5f shell has several states in r²SCAN, and a calculation can end in one that is up to 0.1 eV per atom above the lowest, with another gap and another ranking of the magnetic orders.", "r²SCAN puts the filled 5f levels of protactinium too high and the empty ones too low, so the real gap may be much wider than r²SCAN's, as it was by 1.5 to 2 eV in our tests of three dioxides.", "With spin–orbit coupling a gap in r²SCAN+U+rVV10 is usually too narrow, so it needn't be nearer the real one than the gap without.", "r²SCAN+U+rVV10 can choose the wrong magnetic order, or give one to a crystal that really has none."], "caution": "Some of these results are doubtful; see the notes after them.", "structure": {"cell": {"a": 7.289, "c": 7.098}, "sites": [["Pa", "1a", 0, 0, 0], ["V", "1b", 0, 0, 0.5], ["I", "6k", 0.3237, 0, 0.2671]], "relaxed_in": "r²SCAN+U+rVV10 (U = 1 eV on V)", "starting_structure": "a guess, made by putting other elements into another crystal's structure, and relaxing or resizing it with learned potentials"}, "values": {"curie_temperature_K": null}, "ground_state": {"method": "r²SCAN+U+rVV10", "program": "dft", "energy_above_hull_meV_per_atom": 4, "magnetic_order": "ferromagnetic", "kind_of_order_is_decided_in_this_method": false}, "notes_on_the_results": {"notes": ["Because of the f moments of Pa, none of the figures below is given as a value.", "They are fitted to E = −Σ J e·e over pairs of unit vectors, so a positive J favours parallel spins. There are 5 couplings, out to 7.3 Å, which take in those of longer bonds. Of the couplings, 3 are too small to tell from none, and taken as none. The fit misses the energies by 0.18 meV per spin, where those energies span 5.4 meV per spin. So large a misfit could hide weak couplings that matter, so the results are rough. The spins are Pa 1.0 and V 3.0 μB, by the orders' net moments. Spin–orbit coupling is left out, and the functional describes the f moments of Pa badly, so what follows may be far from the truth.", "The chief couplings in meV, each with the first atom's number of such neighbours: Pa–V +2.54 (2 at 3.55 Å); V–V −0.30 (2 at 7.10 Å).", "All of one atom's couplings add up to: Pa +5.07, V +4.47 meV.", "In the model this order is stable against every small turn, so no spiral, canting or other order lies lower.", "In a classical Monte Carlo (UppASD) it orders at 0.53 K, against 18 K in mean field. Its couplings of over a twentieth of the strongest join the spins only into chains. The Monte Carlo's figure then rests on what little holds the order together, and on the shape of the sample that was simulated, so it isn't given as a value. Whether and where the real crystal orders would also depend on quantum fluctuations and on the anisotropy, which is left out. The Curie–Weiss temperature is +9.7 K for these classical spins.", "Magnons, by UppASD's linear spin-wave theory without anisotropy: their band is 14 meV wide, and some spins twist almost freely, at least in one direction, so no stiffness is given for the long waves.", "With the same couplings, quantum spins that all had one S would have mean-field and Curie–Weiss temperatures (S + 1)/S times as large as these classical ones. But the model's moments differ in size, and if the real spins do too, no such factor holds.", "The remaining notes are on the crystal's structure and ground state.", "The crystal's relaxation began in space group C2/m with 8 atoms in the primitive cell, and ended within 0.03 Å of the higher symmetry of space group P-31m.", "The ground state's moments on protactinium are the spins alone, without the orbital moments that spin–orbit coupling brings. The real moments on protactinium, and their order, may be quite different, or they may vanish.", "The magnetic order is undecided, since the lowest states are too close to rank with confidence."]}, "run_times": {"this_property": ["r²SCAN+U+rVV10 single point, 11 runs (spin-polarised): from 28 s (16 atoms, 16 k-points) to 3.6 min (32 atoms, 8 k-points) on 16 vCPUs, summing to 14 min.", "r²SCAN+U+rVV10 single point, 2 runs (8 atoms, 32 k-points, spin-polarised): 1.8 to 1.9 min each on 4 vCPUs (Intel Xeon).", "UppASD, classical Heisenberg Monte Carlo temperature scan with the model's ground state and spin waves (2 spins and 3 couplings per cell, supercells of some thousands of spins): 36 s on 16 vCPUs (AMD EPYC).", "Together these used 4.3 vCPU-hours."]}}